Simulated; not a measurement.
{"formula": "C14H10Br2N2", "space_group": "P2_1/c", "property": "spin–orbit splittings at the band edges", "method": {"name": "r²SCAN with spin–orbit coupling", "program": "dft", "known_error": "In our tests on 11 semiconductors with no atom heavier than tellurium, r²SCAN's split-off energies were typically 5% under the measured ones (in Carrier and Wei, arXiv:cond-mat/0403409), while its gaps are usually too narrow, and its spin splittings have had only one test against measurement (Sakano et al., arXiv:1205.3005)."}, "notes": ["The bands, and so the gap, were made self-consistent with spin–orbit coupling, with no atom moved.", "The crystal has an inversion, which with time reversal keeps every level twofold, so no band's spins are split.", "Coordinates of k are in the reciprocal axes of the conventional cell.", "The remaining notes are on the crystal's structure and ground state.", "In a crystal of molecules, the gap in r²SCAN+rVV10 was typically 35 to 45% narrower than by G₀W₀ in our tests."], "values": {"r²SCAN_gap_without_the_coupling_eV": 2.3, "r²SCAN_gap_with_the_coupling_eV": 2.3, "valence_top_at": "Γ", "conduction_bottom_at": "zone-boundary point k = (0.5, 0.5, 0)", "valence_spin_splitting_meV": 0, "valence_spin_splitting_coefficient_α_eV_Å": 0, "conduction_spin_splitting_meV": 0, "conduction_spin_splitting_coefficient_α_eV_Å": 0}, "structure": {"cell": {"a": 6.81, "b": 3.885, "c": 23.131, "beta": 90.05}, "sites": [["C", "4e", -0.0119, 0.0864, 0.3228], ["C", "4e", 0.0496, 0.2318, 0.4387], ["C", "4e", 0.1264, 0.6783, 0.5868], ["C", "4e", 0.1575, 0.7523, 0.645], ["C", "4e", 0.1648, 0.0013, 0.349], ["C", "4e", 0.2004, 0.069, 0.4076], ["C", "4e", 0.3804, 0.529, 0.9368], ["H", "4e", 0.0359, 0.5283, 0.2224], ["H", "4e", 0.0768, 0.2198, 0.9841], ["H", "4e", 0.2389, 0.551, 0.5614], ["H", "4e", 0.2949, 0.6847, 0.6658], ["H", "4e", 0.4879, 0.6856, 0.9138], ["N", "4e", 0.4125, 0.0638, 0.4895], ["Br", "4e", 0.3613, 0.7029, 0.8013]], "relaxed_in": "r²SCAN+rVV10", "starting_structure": "a measured one from the Crystallography Open Database"}, "ground_state": {"method": "r²SCAN+rVV10", "program": "dft", "energy_above_hull_meV_per_atom": 359, "magnetic_order": "none"}, "notes_on_the_results": {"notes": ["Without the coupling, neither edge is a threefold level that lies clear of the other bands, so no split-off energy is given.", "The remaining notes are on the crystal's structure and ground state.", "Its volume ends 7% smaller than in the measured structure from which it began. The calculation leaves out thermal and zero-point expansion."]}, "run_times": {"this_property": ["r²SCAN single point, 2 runs (56 atoms): 6 s (18 k-points) and 11 s (60 k-points) on 16 vCPUs (AMD EPYC).", "r²SCAN single point with band energies, 3 runs (56 atoms, 18 k-points): from 7 s (bands at 10 k-points) to 18 s (bands at 23 k-points) on 16 vCPUs (AMD EPYC), summing to 38 s.", "r²SCAN+SOC single point with band energies (56 atoms, 18 k-points, with a search for the band edges over many further k-points): 21 s on 16 vCPUs (AMD EPYC).", "Together these used 20 vCPU-minutes."]}}